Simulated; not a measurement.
{"formula": "FePt6Zn5", "space_group": "Immm", "property": "Bader charges", "method": {"name": "r²SCAN, with Bader's analysis of the density", "program": "our DFT code", "known_error": "In our tests on over 100 crystals, our DFT code's and VASP's mean charges of an element differed by 0.01 e in the median, and by about 0.3 e at most, in perchlorates, where our DFT code's match a calculation with all the electrons."}, "notes": ["A Bader charge is not an oxidation state: in a salt it's usually smaller, and in an alloy it also counts how the atoms share the space.", "Our own script averages the atoms' charges, and gives any maximum of the density on a bond between two like atoms of a non-metal or metalloid to those atoms.", "Electrons between the atoms, as in an electride, count as an atom's unless the density has a maximum there.", "The values leave out spin–orbit coupling.", "The remaining notes are on the crystal's structure and ground state.", "r²SCAN puts the magnetic metals Cr, Fe and Co too low in energy beside many of their compounds, so one that has been made can seem unstable, most of all where that element is among its competing phases.", "r²SCAN can give a metal moments that are too large, or that the real one lacks, and can choose the wrong order."], "caution": "The crystal's structure or ground state is in some doubt; see the notes after the results.", "values": {"mean_charges_e": {"Fe": 0.92, "Pt": -0.7, "Zn": 0.66}, "mean_basin_volumes_Å3": {"Fe": 9.7, "Pt": 18.2, "Zn": 10.1}}, "structure": {"cell": {"a": 4.042, "b": 6.96, "c": 12.072}, "sites": [["Fe", "2a", 0, 0, 0], ["Pt", "4h", 0, 0.2544, 0.5], ["Pt", "8l", 0, 0.2477, 0.1665], ["Zn", "2d", 0.5, 0, 0.5], ["Zn", "4i", 0, 0, 0.3353], ["Zn", "4j", 0.5, 0, 0.1669]], "relaxed_in": "r²SCAN", "starting_structure": "a calculated one from the Alexandria database"}, "ground_state": {"method": "r²SCAN", "program": "our DFT code", "energy_above_hull_meV_per_atom": 12, "magnetic_order": "antiferromagnetic", "kind_of_order_is_decided_in_this_method": false}, "notes_on_the_results": {"notes": ["The remaining notes are on the crystal's structure and ground state.", "The magnetic order is undecided, since the lowest states are too close to rank with confidence."]}, "run_times": {"this_property": ["Our DFT code, r²SCAN single point with Bader charges (24 atoms, 288 k-points, spin-polarised): 1.7 min on 16 vCPUs (AMD EPYC)."]}}